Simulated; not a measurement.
{"formula": "C11H17Br2N3Zn", "space_group": "P-1", "property": "spin–orbit splittings at the band edges", "method": {"name": "r²SCAN with spin–orbit coupling", "program": "dft", "known_error": "In our tests on 11 semiconductors with no atom heavier than tellurium, r²SCAN's split-off energies were typically 5% under the measured ones (in Carrier and Wei, arXiv:cond-mat/0403409), while its gaps are usually too narrow, and its spin splittings have had only one test against measurement (Sakano et al., arXiv:1205.3005)."}, "notes": ["The bands, and so the gap, were made self-consistent with spin–orbit coupling, with no atom moved.", "The crystal has an inversion, which with time reversal keeps every level twofold, so no band's spins are split.", "Coordinates of k are in the reciprocal axes of the conventional cell.", "The remaining notes are on the crystal's structure and ground state.", "In a crystal of molecules, the gap in r²SCAN+rVV10 was typically 35 to 45% narrower than by G₀W₀ in our tests."], "structure": {"cell": {"a": 7.49, "b": 8.925, "c": 11.738, "alpha": 98.19, "beta": 103.92, "gamma": 112.09}, "sites": [["N", "2i", 0.0638, 0.2141, 0.2663], ["N", "2i", 0.0711, 0.9341, 0.3135], ["N", "2i", 0.354, 0.2714, 0.1163], ["H", "2i", 0.0547, 0.6077, 0.7375], ["H", "2i", 0.027, 0.4053, 0.5779], ["H", "2i", 0.0097, 0.3318, 0.0625], ["H", "2i", 0.0686, 0.142, 0.9774], ["H", "2i", 0.1345, 0.5439, 0.1424], ["H", "2i", 0.1944, 0.8367, 0.6809], ["H", "2i", 0.2159, 0.7803, 0.3332], ["H", "2i", 0.2093, 0.4689, 0.3378], ["H", "2i", 0.254, 0.0651, 0.9685], ["H", "2i", 0.2743, 0.254, 0.9274], ["H", "2i", 0.3178, 0.3454, 0.5546], ["H", "2i", 0.3491, 0.0957, 0.6157], ["H", "2i", 0.3396, 0.616, 0.7781], ["H", "2i", 0.3884, 0.5022, 0.0794], ["H", "2i", 0.3826, 0.6118, 0.9336], ["H", "2i", 0.4123, 0.8017, 0.8927], ["H", "2i", 0.4496, 0.5045, 0.2344], ["Zn", "2i", 0.2801, 0.119, 0.2468], ["C", "2i", 0.0486, 0.3011, 0.6058], ["C", "2i", 0.0793, 0.8756, 0.6982], ["C", "2i", 0.0828, 0.0311, 0.6715], ["C", "2i", 0.0882, 0.8021, 0.3458], ["C", "2i", 0.0829, 0.3798, 0.2575], ["C", "2i", 0.1312, 0.4206, 0.1442], ["C", "2i", 0.2095, 0.2672, 0.5923], ["C", "2i", 0.2275, 0.1289, 0.6257], ["C", "2i", 0.2294, 0.1772, 0.9898], ["C", "2i", 0.3388, 0.4326, 0.1447], ["C", "2i", 0.4314, 0.6871, 0.8713], ["Br", "2i", 0.3534, 0.8959, 0.1439], ["Br", "2i", 0.4313, 0.7145, 0.5709]], "relaxed_in": "r²SCAN+rVV10", "starting_structure": "a measured one from the Crystallography Open Database"}, "values": {"r²SCAN_gap_without_the_coupling_eV": 2.52, "r²SCAN_gap_with_the_coupling_eV": 2.49, "valence_top_at": "zone-boundary point k = (0, 0, 0.5)", "conduction_bottom_at": "near k = (−0.5, 0.33, 0.5)", "valence_spin_splitting_meV": 0, "valence_spin_splitting_coefficient_α_eV_Å": 0, "conduction_spin_splitting_meV": 0, "conduction_spin_splitting_coefficient_α_eV_Å": 0}, "ground_state": {"method": "r²SCAN+rVV10", "program": "dft", "energy_above_hull_meV_per_atom": 161, "magnetic_order": "none"}, "notes_on_the_results": {"notes": ["Without the coupling, neither edge is a threefold level that lies clear of the other bands, so no split-off energy is given.", "The remaining notes are on the crystal's structure and ground state.", "Its volume ends 6% smaller than in the measured structure from which it began. The calculation leaves out thermal and zero-point expansion."]}, "run_times": {"this_property": ["r²SCAN single point, 2 runs (68 atoms): 15 s (18 k-points) and 38 s (60 k-points) on 16 vCPUs.", "r²SCAN single point with band energies, 3 runs (68 atoms, 18 k-points): from 8 s (bands at 15 k-points) to 21 s (bands at 96 k-points) on 16 vCPUs (AMD EPYC), summing to 42 s.", "r²SCAN+SOC single point with band energies (68 atoms, 18 k-points, with a search for the band edges over many further k-points): 20 s on 16 vCPUs (AMD EPYC).", "Together these used 31 vCPU-minutes."]}}